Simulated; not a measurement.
{"formula": "CuHPO4", "space_group": "R-3", "property": "magnetic ground state among collinear orders", "method": {"name": "r²SCAN+U (U = 3 eV on Cu)", "program": "dft", "known_error": "It can choose the wrong order, or give one to a crystal that really has none, and on three antiferromagnets of divalent Cu in our tests, r²SCAN with a U made the strongest coupling 1.3 to 1.9 times the measured one. Its competing phases and elements may have used one too. Put on one zero, their energies agreed within 0.13 meV per atom in nine of ten, but about one magnetic run in fifty ended in another state."}, "notes": ["The moments are spins alone, and a site's is that within a sphere whose radius is about 0.4 of its atom's shortest bond.", "A label such as O1 counts that element's sites, in the structure's order.", "In our tests on ten oxides and oxychlorides of divalent Cu, the gap in r²SCAN with a U missed measured ones by 0.4 eV on average, and was from 1.0 too narrow to 0.4 too wide."], "caution": "Some of these results are doubtful; see the notes after them.", "structure": {"cell": {"a": 16.04, "c": 6.677}, "sites": [["Cu", "18f", 0.0111, 0.2636, 0.1779], ["H", "18f", 0.0243, 0.8584, 0.2952], ["P", "18f", 0.0661, 0.4996, 0.2494], ["O", "18f", 0.0079, 0.6061, 0.7202], ["O", "18f", 0.0246, 0.5647, 0.3097], ["O", "18f", 0.046, 0.1781, 0.7256], ["O", "18f", 0.0846, 0.2338, 0.3638]], "relaxed_in": "r²SCAN+U (U = 3 eV on Cu)", "starting_structure": "a measured one from the Crystallography Open Database"}, "values": {"magnetic_order": "ferrimagnetic", "kind_of_order_is_decided_in_this_method": false, "net_moment_μB_per_formula_unit": 0.33, "magnetisation_T": 0.047, "site_moments_μB": {"Cu": [0.75, -0.75], "O1": [0.04, -0.04], "O2": [0.09, 0.0], "O4": [0.05, -0.04]}, "list_of_orders": [{"order": "spins opposed in all of the Cu–Cu pairs at 3.06 Å, none at 4.78 Å and none at 4.80 Å", "energy_meV_per_magnetic_atom": -0.4}, {"order": "spins opposed in all of the Cu–Cu pairs at 3.06 Å, all at 4.78 Å and all at 4.80 Å", "energy_meV_per_magnetic_atom": -0.3}, {"order": "spins opposed in 2/3 of the Cu–Cu pairs at 3.06 Å, none at 4.78 Å and 2/3 at 4.80 Å", "energy_meV_per_magnetic_atom": -0.3}, {"order": "the ground state's order (spins opposed in 2/3 of the Cu–Cu pairs at 3.06 Å, 1/3 at 4.78 Å and 2/3 at 4.80 Å)", "energy_meV_per_magnetic_atom": -0.2}, {"order": "parallel spins", "energy_meV_per_magnetic_atom": 0}]}, "ground_state": {"method": "r²SCAN+U", "program": "dft", "energy_above_hull_meV_per_atom": 0}, "notes_on_the_results": {"notes": ["By their coarse meshes of k-points, the list's energies can be several meV off.", "The lowest orders that were compared lie within 1 meV per magnetic atom of each other, so in this method the crystal would order only below about 10 K, if at all, unless other pairs of spins couple more strongly.", "The magnetic order is undecided, since the lowest states are too close to rank with confidence. One of them has opposed spins and no net moment, and the values are for another. Spins are opposed in 2/3 of the Cu–Cu pairs at 3.06 Å.", "No state is clearly lower than this one, of those found from 16 collinear starts. The list's distances and energies, per Cu, are from rougher runs with fewer k-points, on the structure relaxed from parallel spins. With the full k-points, and relaxed only where that promised a gain, this state lies 0.2 meV per Cu below parallel spins. Relaxing this order promised next to no gain, so its structure is the one to which the parallel start relaxed. In the rougher runs, an opposed order at −0.3 meV per Cu has a gap in r²SCAN+U that is 0.16 eV wider than parallel spins'. The list leaves out further states, from −0.2 up.", "The electrons with a U may settle in several states, and this is the lowest that a search found in this cell."]}}